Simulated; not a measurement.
{"material": "amorphous Cu₅₈.₆Zr₄₁.₄", "nominal_atomic_percent": {"Cu": 58.6, "Zr": 41.4}, "how_its_cells_were_made": "The learned potential PET-MAD-S 1.6 cooled 6 melts of about 99 atoms (starting temperature 1600 to 1800 K) at 13 to 14 K/ps, with its pressure corrected to DFT's, to 45% of their starting temperature, and then to 300 K in a few ps. VASP, in r²SCAN at one k-point, without spin, then relaxed each glass's atoms and volume at 0 K. So fast a quench leaves more disorder than a real glass has, and the composition may really crystallise or unmix.", "cell": "Number 6 of 6. One cell's values scatter about the glass's.", "atoms_in_the_cell": {"Cu": 58, "Zr": 41}, "structure": {"method": "A learned potential's quench, relaxed in r²SCAN by VASP.", "cubic_cell_side_angstrom": 11.755, "positions_angstrom": {"Cu": [[4.72, 2.5, 6.83], [11.22, 11.54, 1.7], [0.29, 9.55, 9.09], [0.47, 8.18, 2.62], [0.34, 0.64, 5.7], [8.97, 7.93, 3.38], [1.0, 5.58, 0.58], [0.41, 8.75, 6.47], [9.53, 0.58, 5.2], [6.27, 9.63, 9.35], [10.87, 4.26, 5.0], [1.27, 1.2, 8.05], [9.03, 0.17, 2.61], [8.21, 3.28, 11.41], [8.84, 5.31, 3.97], [0.97, 3.14, 1.37], [4.33, 6.73, 5.87], [1.53, 0.88, 2.19], [7.12, 10.61, 11.5], [2.75, 1.06, 6.13], [2.4, 3.18, 7.46], [3.44, 9.62, 6.18], [8.68, 3.44, 8.96], [1.08, 6.1, 9.69], [8.81, 3.03, 5.11], [3.51, 1.94, 9.26], [5.17, 7.46, 9.18], [5.48, 2.06, 2.65], [7.07, 0.12, 9.48], [7.74, 10.59, 7.45], [10.44, 2.52, 0.95], [3.76, 11.69, 2.46], [9.12, 0.87, 8.7], [5.33, 6.9, 1.1], [6.57, 1.47, 0.27], [2.69, 7.41, 1.65], [2.18, 8.79, 10.69], [0.51, 1.2, 11.63], [3.24, 4.52, 5.44], [10.91, 4.66, 8.81], [7.0, 8.14, 11.24], [3.88, 9.61, 9.13], [6.78, 8.64, 2.04], [7.75, 7.71, 8.7], [1.15, 2.97, 5.42], [6.72, 3.95, 7.51], [10.5, 6.75, 1.84], [1.78, 10.67, 7.48], [10.61, 2.51, 10.12], [4.11, 3.93, 10.57], [11.45, 10.5, 11.28], [9.2, 7.21, 10.9], [4.9, 0.01, 10.64], [7.39, 1.21, 4.12], [11.31, 0.28, 9.44], [6.46, 6.32, 7.14], [3.03, 4.41, 1.12], [10.53, 4.45, 2.42]], "Zr": [[1.23, 5.11, 3.28], [1.88, 10.09, 1.39], [4.26, 5.62, 3.17], [4.54, 9.07, 3.46], [7.65, 10.16, 4.49], [6.14, 3.85, 4.84], [5.77, 4.02, 0.81], [6.76, 6.88, 4.48], [4.26, 5.01, 8.07], [2.18, 7.62, 4.65], [3.43, 6.39, 11.01], [11.15, 1.94, 3.54], [4.66, 11.68, 7.9], [10.71, 7.31, 8.46], [8.94, 5.24, 6.82], [5.81, 8.88, 6.74], [10.33, 4.87, 11.42], [10.96, 6.98, 4.83], [2.14, 11.47, 10.16], [9.21, 9.4, 1.19], [5.04, 0.12, 4.93], [7.35, 1.42, 6.79], [9.12, 9.72, 9.78], [2.0, 10.84, 4.39], [8.17, 3.0, 2.37], [2.42, 7.83, 8.04], [6.14, 2.53, 9.62], [7.01, 5.59, 10.09], [0.97, 5.34, 6.76], [9.29, 0.58, 11.51], [10.73, 2.49, 7.25], [8.89, 8.32, 6.34], [10.62, 10.82, 7.17], [7.89, 6.16, 1.46], [4.65, 9.35, 0.03], [10.85, 10.13, 3.96], [6.31, 11.39, 2.08], [11.72, 7.87, 11.53], [3.47, 1.78, 0.48], [3.1, 2.51, 3.7], [1.44, 3.49, 10.12]]}}, "density": {"method": "The volume that VASP's r²SCAN gave after the learned potential's quench.", "known_error": "Against 31 measured amorphous metals it was 3% high on average, and its root-mean-square error in a change was 9%.", "g_per_cm3": 7.59}, "resistivity": {"method": "Calculated by the Kubo–Greenwood formula, in r²SCAN without spin, by our plane-wave PAW DFT code, at 500 eV on a shifted 3×3×3 mesh. The formula's delta function is broadened to a half-width of 0.1 eV at 1/e of its height. The conductivity is averaged over the axes. The structure is VASP's relaxed one, with no thermal motion, so the temperature enters only by the Fermi function. Spin–orbit coupling, localisation beyond the cell, and a real sample's impurities, voids and surfaces are left out.", "known_error": "It narrowly missed our bar on 93 measured amorphous metals with under 40% of Mn, Fe and Co. It was about 10% low on average, and the root-mean-square error of the logarithm was 26% (32% among films), against 53% for one constant. By a split made afterwards, the 71 that are based on transition metals give 21% against 28%, with 83% of clearly different pairs in the right order, where our bar is 85%. All ten that measure over 300 µΩ cm came out at 0.4 to 0.7 of that. Only one of the 93 held nitrogen, and none was a boride or phosphide of an early transition metal.", "at_300_k_microohm_cm": 166.0, "at_other_broadenings_microohm_cm": {"0.05 eV": 169.0, "0.2 eV": 164.0, "0.4 eV": 158.0}, "notes_on_the_results": {"cautions": ["Among the checked alloys that were calculated at 100 to 200 µΩ cm, one constant did as well as this method (22%), so a small difference from another such alloy may not be real."]}}, "density_of_states": {"method": "Our sums over the same levels, in r²SCAN without spin, by our plane-wave PAW DFT code, each broadened by exp(−x²/s²) with s = 0.15 eV, and counting both spins.", "known_error": "It wasn't checked against measurements. A measured Sommerfeld coefficient is larger than the bare one, by the electrons' coupling to vibrations and spins.", "at_the_fermi_level_per_ev_and_atom": 0.78}, "run_times": ["r²SCAN ground state and Kubo–Greenwood sums in our DFT code (99 atoms): 337 s on 16 vCPUs (AMD EPYC)."]}